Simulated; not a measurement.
{"formula": "TiNiRuPt", "space_group": "Pmmm", "property": "magnetic ground state among collinear orders", "method": {"name": "r²SCAN", "program": "dft", "known_error": "On metals of V to Ni other than oxides and halides in our tests, it told rightly whether a magnet has a net moment or is an antiferromagnet in 82 of 96, made strong magnets' net moments 14% too large on average, and gave moments to 13 of 22 that have no magnetic order. Its competing phases and elements may have used any of our builds. Put on one zero, their energies agreed within 0.13 meV per atom in nine of ten, but about one magnetic run in fifty ended in another state."}, "notes": ["The moments are spins alone, and a site's is that within a sphere whose radius is about 0.4 of its atom's shortest bond.", "The values with spin–orbit coupling rest on a further run, with no atom moved and the spins started along c. All the others leave it out.", "Moments that are too large can reverse the polarisation's sign, as they do in iron.", "In our tests r²SCAN made most magnetic metals' net moments too large, a few by over half. A weak moment can be several times too large, and even a large one may not be real."], "caution": "Some of these results are doubtful; see the notes after them.", "values": {"magnetic_order": "ferromagnetic", "kind_of_order_is_decided_in_this_method": false, "net_moment_μB_per_formula_unit": 0.61, "magnetisation_T": 0.13, "site_moments_μB": {"Ti": -0.1, "Ni": 0.38, "Ru": 0.3, "Pt": 0.1}, "spin_polarisation_at_fermi_level_percent": -1, "with_spin_orbit": {"sizes_of_spin_moments_μB": {"Ni": 0.33, "Ru": 0.24}, "net_spin_moment_μB_per_formula_unit": 0.51}, "without_it_on_the_same_k_points": {"sizes_of_spin_moments_μB": {"Ni": 0.38, "Ru": 0.29}, "net_spin_moment_μB_per_formula_unit": 0.6}, "list_of_orders": [{"order": "parallel spins", "energy_meV_per_magnetic_atom": 0}, {"order": "spins opposed in all of the Ni–Ni pairs at 3.61 Å (no moment on Ru)", "energy_meV_per_magnetic_atom": 1.8}, {"order": "no moments", "energy_meV_per_magnetic_atom": 4.8}]}, "structure": {"cell": {"a": 3.611, "b": 3.788, "c": 3.947}, "sites": [["Ti", "1a", 0, 0, 0], ["Ni", "1g", 0, 0.5, 0.5], ["Ru", "1f", 0.5, 0.5, 0], ["Pt", "1d", 0.5, 0, 0.5]], "relaxed_in": "r²SCAN", "starting_structure": "a calculated one from the Alexandria database"}, "ground_state": {"method": "r²SCAN", "program": "dft", "energy_above_hull_meV_per_atom": 50}, "notes_on_the_results": {"notes": ["By their coarse meshes of k-points, the list's energies can be several meV off.", "The polarisation is averaged over about 0.1 eV, and is negative since it favours the minority spin.", "The magnetic order is undecided, since the lowest states are too close to rank with confidence. One of them has opposed spins and no net moment, and the values are for another. DFT often gives a metal weak moments that the real one lacks, so this one's may not be real.", "This is the lowest state found from 11 collinear starts. The list's distances and energies, per Ni or Ru atom, are from rougher runs with fewer k-points, on the structure relaxed from parallel spins. With the two compared states relaxed and with the full k-points, the best other state lies 2.8 meV per Ni or Ru atom higher."]}}